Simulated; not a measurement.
{"formula": "Na2Ni(NH3)2(NH2)4", "space_group": "I4/m", "property": "orbital make-up of the electronic states", "method": {"name": "r²SCAN+rVV10, with Löwdin's projections of the states", "program": "our DFT code", "known_error": "In our tests on 61 crystals, our DFT code and VASP agreed within 0.05 eV on a centre and 1 point on a share nine times in ten, but another choice of orbitals often changes a share by 10 to 60% of itself, and typically moves a centre by 0.1 eV, or by 0.3 for an early metal's d and 0.7 for a metal's p."}, "notes": ["Our DFT code projects the states on free atoms' orbitals, made orthogonal by Löwdin's method, and our own script averages over energy, so counts and shares are approximate.", "A shell's centre is the mean energy of the middle 80% of its filled states, over all its element's atoms, and its marks are the means around their 10% and 90% points. Its count includes its share of the bonds, so a formally empty shell has one too.", "What a shell has below the lowest energy that is counted, as in the 2s bands of N, O and F, is left out, so its count can be short.", "Energies are from the valence-band top, and states are counted down to −12 eV. A shell may have gaps between its marks, so its centre is a mean and needn't be a level. Weight in a distant band can pull a mark far out, and the centre too.", "The shares of the highest filled and the lowest empty state are means over any states that are degenerate with them. Those within 0.3 eV can differ, since a flatter band nearby can outweigh that state."], "caution": "Some of these results are doubtful; see the notes after them.", "values": {"filled_shells": {"Ni 3d": {"electrons_per_atom": 8.6, "centre_eV": -0.89, "lower_mark_eV": -4.1, "upper_mark_eV": 0.0}, "N 2p": {"electrons_per_atom": 4.4, "centre_eV": -5.19, "lower_mark_eV": -8.3, "upper_mark_eV": -2.2}, "H 1s": {"electrons_per_atom": 0.5, "centre_eV": -7.6, "lower_mark_eV": -8.5, "upper_mark_eV": -5.0}}, "shares_within_0.3_eV_of_the_valence_band_top_percent": {"Ni 3d": 81, "N 2p": 13, "H 1s": 1, "the rest": 5}, "shares_within_0.3_eV_of_the_conduction_band_bottom_percent": {"H 1s": 28, "Ni 3d": 12, "N 2p": 6, "the rest": 54}, "shares_of_the_highest_filled_state_percent": {"Ni 3d": 77, "N 2p": 20, "H 1s": 1, "the rest": 3}, "shares_of_the_lowest_empty_state_percent": {"H 1s": 30, "Ni 3d": 9, "N 2p": 2, "the rest": 60}}, "structure": {"cell": {"a": 8.73, "c": 10.426}, "sites": [["Na", "8h", 0.1273, 0.2156, 0], ["Ni", "4e", 0, 0, 0.1939], ["N", "8h", 0.2256, 0.4756, 0], ["N", "16i", 0.055, 0.7891, 0.1814], ["H", "8h", 0.147, 0.5618, 0], ["H", "16i", -0.0257, 0.716, 0.2173], ["H", "16i", -0.0066, 0.207, 0.4215], ["H", "16i", 0.146, 0.7693, 0.2401]], "relaxed_in": "r²SCAN+rVV10", "starting_structure": "a calculated one from the Materials Project"}, "ground_state": {"method": "r²SCAN+rVV10", "program": "our DFT code", "energy_above_hull_meV_per_atom": 0, "magnetic_order": "none"}, "notes_on_the_results": {"notes": ["The rest of the states lies in shells that aren't named, such as most elements' outer s, or in no orbital, as between the atoms. At the conduction-band bottom it is so large that the named shells are a poor description. Most metals' empty p shells aren't projected on, so their neighbours' counts and shares take in part of that weight.", "The remaining notes are on the crystal's structure and ground state.", "In our tests on crystals of molecules, so narrow a gap in r²SCAN+rVV10 was typically 40 to 50% narrower than HSE06's."]}, "run_times": {"this_property": ["Our DFT code, r²SCAN+rVV10 single point with density of states (46 atoms, 4×4×4 k-mesh, 9×9×9 k-mesh for the density of states): 36 s on 16 vCPUs (AMD EPYC)."]}}